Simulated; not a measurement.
{"formula": "In2USnCl8", "space_group": "P-1", "property": "orbital make-up of the electronic states", "method": {"name": "r²SCAN+rVV10, with Löwdin's projections of the states", "program": "our DFT code", "known_error": "In our tests on 61 crystals, our DFT code and VASP agreed within 0.05 eV on a centre and 1 point on a share nine times in ten, but another choice of orbitals often changes a share by 10 to 60% of itself, and typically moves a centre by 0.1 eV, or by 0.3 for an early metal's d and 0.7 for a metal's p."}, "notes": ["Our DFT code projects the states on free atoms' orbitals, made orthogonal by Löwdin's method, and our own script averages over energy, so counts and shares are approximate.", "A shell's centre is the mean energy of the middle 80% of its filled states, over all its element's atoms, and its marks are the means around their 10% and 90% points. Its count includes its share of the bonds, so a formally empty shell has one too.", "Energies are from the valence-band top, and states are counted down to −12 eV, or −17 for In 5s, In 5p, U 6d, Sn 5s, Sn 5p and Cl 3p. A shell may have gaps between its marks, so its centre is a mean and needn't be a level. Weight in a distant band can pull a mark far out, and the centre too.", "In reality the 5f states of U are much changed by spin–orbit coupling and by correlation, which are left out, so their figures are only a rough guide.", "The shares of the highest filled and the lowest empty state are means over any states that are degenerate with them. Those within 0.3 eV can differ, since a flatter band nearby can outweigh that state.", "The rest of the states lies in shells that aren't named, such as most elements' outer s, or in no orbital, as between the atoms. Most metals' empty p shells aren't projected on, so their neighbours' counts and shares take in part of that weight.", "The d shell of U is wide enough to take in part of the neighbours' states, so its weight in the filled states can be too high.", "These states are calculated without spin–orbit coupling, which would split In 5p and Sn 5p.", "The remaining notes are on the crystal's structure and ground state.", "A partly filled 5f shell has several states in r²SCAN, and a calculation can end in one that is up to 0.1 eV per atom above the lowest, with another gap and another ranking of the magnetic orders. In our tests against measurement, r²SCAN bound uranium's fluorides and chlorides too strongly, by 0.06 to 0.24 eV per atom, and most at its highest valences.", "The ground state's moments on uranium are the spins alone, without the orbital moments that spin–orbit coupling brings. The real moments on uranium, and their order, may be quite different, or they may vanish.", "r²SCAN puts the filled 5f levels of uranium too high and the empty ones too low, so the real gap may be much wider than r²SCAN's, as it was by 1.5 to 2 eV in our tests of three dioxides.", "With spin–orbit coupling a gap in r²SCAN+rVV10 is usually too narrow, so it needn't be nearer the real one than the gap without.", "r²SCAN+rVV10 can choose the wrong magnetic order, or give one to a crystal that really has none."], "caution": "The crystal's structure or ground state is in some doubt; see the notes after the results.", "values": {"filled_shells": {"In 5s": {"electrons_per_atom": 1.9, "centre_eV": -2.36, "lower_mark_eV": -5.0, "upper_mark_eV": -0.6}, "In 5p": {"electrons_per_atom": 0.8, "centre_eV": null, "lower_mark_eV": null, "upper_mark_eV": -0.9}, "U 6d": {"electrons_per_atom": 2.1, "centre_eV": null, "lower_mark_eV": null, "upper_mark_eV": -2.7}, "U 5f": {"electrons_per_atom": 2.8, "centre_eV": -0.87, "lower_mark_eV": -3.2, "upper_mark_eV": -0.1}, "Sn 5s": {"electrons_per_atom": 1.9, "centre_eV": -5.03, "lower_mark_eV": -7.7, "upper_mark_eV": -0.7}, "Sn 5p": {"electrons_per_atom": 1.3, "centre_eV": null, "lower_mark_eV": null, "upper_mark_eV": -3.0}, "Cl 3p": {"electrons_per_atom": 5.3, "centre_eV": -3.23, "lower_mark_eV": -4.6, "upper_mark_eV": -1.9}}, "shares_within_0.3_eV_of_the_valence_band_top_percent": {"U 5f": 88, "Cl 3p": 9, "Sn 5s": 1, "In 5s": 1, "the rest": 1}, "shares_within_0.3_eV_of_the_conduction_band_bottom_percent": {"U 5f": 87, "Cl 3p": 10, "In 5p": 1, "the rest": 1}, "shares_of_the_highest_filled_state_percent": {"U 5f": 84, "Cl 3p": 12, "In 5s": 3, "the rest": 1}, "shares_of_the_lowest_empty_state_percent": {"U 5f": 84, "Cl 3p": 12, "In 5p": 1, "the rest": 2}, "other_spins_edge_below_the_valence_band_top_eV": 0.29, "other_spins_edge_above_the_conduction_band_bottom_eV": 0.74, "top_and_bottom_have_opposite_spins": false}, "structure": {"cell": {"a": 6.125, "b": 8.387, "c": 7.813, "alpha": 105.15, "beta": 89.14, "gamma": 109.95}, "sites": [["In", "2i", 0.3616, 0.7044, 0.4941], ["U", "1a", 0, 0, 0], ["Sn", "1c", 0, 0.5, 0], ["Cl", "2i", 0.1293, 0.4328, 0.6552], ["Cl", "2i", 0.1446, 0.9687, 0.686], ["Cl", "2i", 0.2883, 0.8607, 0.1007], ["Cl", "2i", 0.2884, 0.3361, 0.1175]], "relaxed_in": "r²SCAN+rVV10", "starting_structure": "a calculated one from the Alexandria database"}, "ground_state": {"method": "r²SCAN+rVV10", "program": "our DFT code", "energy_above_hull_meV_per_atom": 85, "magnetic_order": "ferromagnetic", "kind_of_order_is_decided_in_this_method": false}, "notes_on_the_results": {"notes": ["Part of In 5p lies far down, among the s bands, which pull its lower mark down to −15.2 eV, and can pull its centre too, which comes out at −5.04 eV, so neither is given as a value.", "Part of U 6d lies far down, among the s bands, which pull its lower mark down to −15.6 eV, and can pull its centre too, which comes out at −6.17 eV, so neither is given as a value.", "Part of Sn 5p lies far down, among the s bands, which pull its lower mark down to −15.3 eV, and can pull its centre too, which comes out at −5.57 eV, so neither is given as a value.", "The remaining notes are on the crystal's structure and ground state.", "The crystal's relaxation moved far from the starting structure.", "The magnetic order is undecided, since the lowest states are too close to rank with confidence."]}, "run_times": {"this_property": ["Our DFT code, r²SCAN+rVV10 single point with density of states (12 atoms, 80 k-points, 640-point k-mesh for the density of states, spin-polarised): 7.0 min on 16 vCPUs (Intel Xeon)."]}}